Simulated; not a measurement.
{"subject": "Segregation of W in place of Cu to the (101)[010] symmetric tilt boundary of CuAl2 (θ phase)", "series": ["Guests in place of Cu at the (101)[010] symmetric tilt boundary of CuAl2 (θ phase), in which the guest changes", "W in place of Cu at the grain boundaries of CuAl2 (θ phase), in which the boundary changes"], "method": "Plane-wave PAW r²SCAN, at a cutoff of 450 eV, with no spin–orbit coupling, zero-point energy or entropy. The periodic cell has 168 sites and one guest for every 0.92 nm² of the boundary, 9.8 Å from its images. Its size is fixed, and its second boundary, whose atoms are held, is 13.3 Å away. The learned potential PET-MAD proposed forms at the boundary from 24 starts. r²SCAN relaxed 4 of those forms, mostly the likeliest to be lowest. The perfect crystal, in a cell of 96 sites, was searched likewise. Throughout, the perfect crystal included, the guest replaces one Cu atom. It may prefer another sort of site, which isn't compared here. A guest beside a vacancy wasn't tried, and a large one may lie lower there. Relaxations ran to 0.015 eV/Å, looser than the program's default, on 4 k-points with a Gaussian smearing of 0.25 eV. Each energy is a single point on 23 k-points, at a smearing of 0.15 eV, with a search for lower electronic states, extrapolated to no smearing. In those the program solves a few k-points and interpolates to the rest, which isn't its default, and the search's trials take a coarser mesh. The other cells' meshes are about as dense. The other methods are such single points on r²SCAN's lowest structures, scaled to their own volume of CuAl2: PBEsol (360 eV, lengths × 1.0011) and RPBE (360 eV, lengths × 1.0199). Neighbours are an element's atoms up to 1.25 times as far as its nearest. A segregation energy is a form's energy less that of the guest's lowest form in the perfect crystal, so a negative one means that the boundary binds it. Whether the guest would dissolve or precipitate isn't tested.", "known_errors": "In our tests on 6 cases in conducting compounds, twice the area moved the lowest segregation energy by 0.03 eV on average (3% of the mean size, and at most 0.05 eV), and the change in the work of separation by 0.02 eV on average (2% of the mean size, and at most 0.03 eV). Harder searches on other potentials found a form over 0.05 eV lower, in the bulk or at the boundary, in 1 of 20 random cases, and on the faces in 1 of 20. The wider cells were of NiAl, RuAl and TiN, the searches were in those, ZrN and TaN, and neither had a silicide or an antisite.", "lab_check": "Too few measurements could be compared to pass or fail our segregation energies in conducting compounds. Against the only one, a loosely measured free energy in NiAl, r²SCAN bound the guest too strongly, by 438% of the measured size.", "clean_boundary": {"method": "r²SCAN", "crystal": "θ phase", "disorientation_deg": 77.37, "energy_J_m2": 0.232, "excess_volume_A": 0.16, "work_of_separation_J_m2": 2.21, "roomiest_hole_radius_A": 1.97, "roomiest_hole_radius_in_the_bulk_A": 1.85, "repeat_in_coincidence_cells": 1, "found_by": "A search of 2,770 trials on interatomic potentials, ranked by the learned PET-MAD, varied the grains' slide, the boundary's number of atoms and its repeat, at the crystal's composition. r²SCAN relaxed the lowest candidates, and this is the lowest of those that ended soundly, or the simplest that ties with it. Another form lies within 3% of its energy."}, "in_the_perfect_crystal": [{"form": "in place of Cu", "r²SCAN": {"site_without_the_guest": {"neighbours": "2 Cu at a mean 2.40 Å and 8 Al at a mean 2.56 Å", "Voronoi_volume_A3": 12.1}, "guest_to_neighbours_A": {"Cu": [2.46, 2.47], "Al": [2.61, 2.61, 2.61, 2.61, 2.61, 2.61, 2.62, 2.62]}, "guest_Voronoi_volume_A3": 13.0, "largest_move_of_the_host_A": 0.07, "guest_Bader_charge_e": -3.6}}], "at_the_boundary": [{"form": "in place of Cu, on the plane", "such_places_per_nm2": 4.34, "r²SCAN": {"site_without_the_guest": {"neighbours": "8 Al at a mean 2.57 Å and 2 Cu at a mean 2.49 Å", "Voronoi_volume_A3": 12.6}, "guest_to_neighbours_A": {"Al": [2.53, 2.55, 2.59, 2.61, 2.61, 2.66, 2.68, 2.69], "Cu": [2.56, 2.56]}, "guest_Voronoi_volume_A3": 13.3, "largest_move_of_the_host_A": 0.29, "guest_Bader_charge_e": -3.55, "segregation_energy_eV": -0.13}}, {"form": "off its site, 1.3 Å from the plane, with one Cu site left empty 3.0 Å away", "such_places_per_nm2": 8.67, "r²SCAN": {"site_without_the_guest": {"neighbours": "8 Al at a mean 2.57 Å and 2 Cu at a mean 2.45 Å", "Voronoi_volume_A3": 12.4}, "guest_off_that_site_A": 3.02, "guest_to_neighbours_A": {"Al": [2.52, 2.54, 2.64, 2.68, 2.71, 2.72, 2.75, 2.82], "Cu": [2.99, 3.0, 3.2, 3.22, 3.41, 3.58]}, "guest_Voronoi_volume_A3": 15.2, "largest_move_of_the_host_A": 1.21, "guest_Bader_charge_e": -2.93, "segregation_energy_eV": -0.09}}], "lowest_form": {"segregation_energy_eV": {"r²SCAN": -0.13, "PBEsol": -0.1, "RPBE": -0.11}, "agreement": "The methods agree on the sign. In r²SCAN, PBEsol and RPBE the boundary binds the guest. They span 0.03 eV, or 23% of the largest."}, "cohesion": {"method": "The cell is parted at the weakest cut that was found for the clean boundary (others may be as weak) by 13 Å of vacuum, with a dipole correction, and relaxed. The change in the work of separation is the guest's energy on the faces less that in its lowest form at the boundary (Rice and Wang's measure), so a positive one strengthens it and a negative one embrittles it. This is ideal brittle parting, with no plasticity, and it matters only as far as the guest gathers there. r²SCAN relaxed 4 of the potential's forms on the faces.", "lab_check": "Too few measurements could be compared to pass or fail our changes to cohesion in conducting compounds. r²SCAN had the right sign for 0 of 2 guests that mechanical tests find to strengthen NiAl's boundaries, or for 2 of 2 with the guest left where the cut finds it. No other compound was checked.", "with_the_guest_in_its_lowest_form_on_or_just_under_either_face": {"form": "in place of Cu, 1.9 Å beneath the outermost plane of a face that ends in Al and Cu", "r²SCAN": {"site_without_the_guest": {"neighbours": "2 Cu at a mean 2.46 Å and 8 Al at a mean 2.54 Å", "Voronoi_volume_A3": 12.1}, "guest_off_that_site_A": 0.33, "guest_to_neighbours_A": {"Cu": [2.49, 2.56], "Al": [2.53, 2.55, 2.63, 2.64, 2.66, 2.67, 2.67, 2.69]}, "guest_Voronoi_volume_A3": 13.5, "largest_move_of_the_host_A": 0.65, "guest_Bader_charge_e": -3.53, "change_in_work_function_eV": -0.16, "segregation_energy_eV": -0.09}, "change_in_work_of_separation_eV_per_guest": {"r²SCAN": 0.04, "PBEsol": 0.04, "RPBE": 0.05}, "at_this_coverage": {"r²SCAN": {"J_m2": 0.01, "percent_of_the_clean_work": 0.3}}, "agreement": "In r²SCAN, PBEsol and RPBE the value is within 0.05 eV of zero."}, "with_the_guest_left_where_that_cut_finds_it": {"form": "in place of Cu, in the outermost plane of a face that ends in Al and Cu", "r²SCAN": {"site_without_the_guest": {"neighbours": "6 Al at a mean 2.52 Å and 1 Cu at a mean 2.48 Å"}, "guest_off_that_site_A": 0.32, "guest_to_neighbours_A": {"Al": [2.56, 2.6, 2.6, 2.6, 2.62, 2.66], "Cu": [2.59]}, "largest_move_of_the_host_A": 0.6, "guest_Bader_charge_e": -2.85, "change_in_work_function_eV": -0.11, "segregation_energy_eV": 0.37}, "change_in_work_of_separation_eV_per_guest": {"r²SCAN": 0.5, "PBEsol": 0.57, "RPBE": 0.65}, "at_this_coverage": {"r²SCAN": {"J_m2": 0.09, "percent_of_the_clean_work": 3.9}}, "agreement": "The methods agree on the sign. In r²SCAN, PBEsol and RPBE it raises the work of this parting, which isn't the easiest. They span 0.15 eV, or 23% of the largest."}}, "structure": {"about": "The lowest form at the boundary, relaxed in r²SCAN, in Å, from the guest outwards. The boundary is normal to z.", "cell": [[9.002, -3.842, 0.0], [6.001, 7.685, 0.0], [0.0, 0.0, 26.559]], "atoms": "W 0.00 0.00 0.00; Al 2.06 1.48 0.00; Al -1.06 2.32 0.01; Cu 0.10 -1.57 2.01; Cu 0.10 -1.57 -2.02; Al 2.06 -1.57 -0.01; Al -2.06 -0.02 -1.60; Al -2.05 -0.02 1.61; Al -0.91 -2.50 0.00; Al 0.95 0.82 2.37; Al 0.95 0.81 -2.38; Cu -2.94 2.38 -1.98; Cu -2.94 2.38 1.98; Al 1.04 3.84 1.61; Al 1.04 3.84 -1.62; Al -4.04 -1.54 0.01; Al -0.92 2.34 3.54; Al -0.92 2.33 -3.55; Al 4.05 0.03 1.63; Al -0.92 -0.71 4.21; Al 4.05 0.03 -1.64; Al -0.92 -0.70 -4.22; Al -2.02 -3.05 2.41; Cu 3.12 2.36 1.98; Cu 3.12 2.36 -1.98; Al 1.00 -3.95 1.62; Al -2.02 -3.06 -2.42; Al 0.99 -3.96 -1.63; Al 2.11 -1.55 3.56; Al 2.10 -1.54 -3.57; Al -4.15 1.66 0.00; Cu -2.99 -3.79 0.00; Cu 3.00 -3.83 -0.01; Cu -2.94 0.83 3.83; Cu -2.94 0.83 -3.83; Cu 0.07 -3.04 3.87; Cu 0.07 -3.04 -3.87; Cu 3.04 0.81 3.83; Cu 3.04 0.81 -3.83; Al -0.81 5.18 0.00; Al -3.89 -1.51 3.50; Al -3.89 -1.52 -3.51; Al 4.95 2.31 0.00; Al 1.00 0.81 5.35; Al 1.01 0.82 -5.37; Al -2.02 4.67 -2.37; Al -2.02 4.68 2.36; Al -5.03 0.81 2.37; Al -5.03 0.81 -2.38; Al 2.10 3.15 4.18; Al 2.10 3.15 -4.19; Cu 0.07 4.66 3.84; Cu 0.07 4.66 -3.85; Cu 6.06 0.10 0.00; Cu -5.91 -1.49 1.98; Cu -5.91 -1.49 -1.99; Cu -2.97 -0.67 5.71; Cu -2.97 -0.67 -5.72; Al -1.99 -3.03 5.41; Al -2.00 -3.04 -5.41; Cu 3.05 -0.68 5.73; Cu 3.05 -0.67 -5.74; Cu 0.07 3.17 5.72; Al 2.11 -4.53 4.22; Al 2.11 -4.53 -4.22; Al 1.01 -2.19 6.08; Cu 0.06 3.17 -5.73; Al 1.01 -2.19 -6.09; Al -2.00 1.68 6.06; Al -2.00 1.68 -6.07; Al 5.10 2.31 3.54; Al 5.10 2.31 -3.54; Al 5.09 -0.67 4.21; Al 5.09 -0.67 -4.21; Cu 0.05 -4.53 5.72; Cu 0.05 -4.53 -5.73; Al -0.92 -0.68 7.23; Al -0.91 -0.68 -7.24; Al -4.99 0.83 5.38; Al -1.98 4.65 5.39; Al -4.99 0.83 -5.39; Al -1.98 4.65 -5.40; Al 4.00 1.65 6.06; Al 4.00 1.66 -6.06; Cu 0.06 1.66 7.58; Cu 0.05 1.66 -7.59; Al -5.00 -2.16 6.06; Al -5.00 -2.17 -6.07; Al 2.10 3.16 7.25; Al 2.10 3.16 -7.26; Al 2.10 0.17 7.92; Al 2.10 0.17 -7.93; Cu -2.95 -2.18 7.59; Cu -2.95 -2.18 -7.60; Cu 3.05 -2.18 7.60; Cu 3.05 -2.18 -7.61; Al -0.91 -3.68 7.93; Al -0.91 -3.68 -7.94; Al 2.09 -4.52 7.26; Al 2.09 -4.52 -7.27; Al -3.91 0.17 7.92; Al -3.91 0.17 -7.93; Al 5.09 -0.68 7.25; Al 5.10 -0.68 -7.26; Al -0.91 4.00 7.92; Al -0.91 4.01 -7.92; Al 1.01 -2.18 9.11; Al 1.00 -2.18 -9.12; Cu 0.05 0.16 9.46; Al -1.99 1.66 9.11; Cu 0.04 0.16 -9.47; Al -1.99 1.67 -9.11; Cu 6.05 1.66 7.60; Cu 6.05 1.66 -7.60; Al -1.99 -1.34 9.78; Al -1.99 -1.34 -9.79; Al 4.01 1.66 9.11; Al 4.01 1.67 -9.13; Al 1.01 2.50 9.78; Al 1.01 2.50 -9.79; Cu -2.96 -3.68 9.47; Cu -2.96 -3.68 -9.48; Cu 3.05 -3.68 9.47; Al -5.00 -2.18 9.10; Cu 3.05 -3.68 -9.48; Al -5.00 -2.18 -9.12; Al 4.01 -1.34 9.78; Al 4.02 -1.34 -9.79; Al 2.14 0.17 10.91; Al 1.01 -5.19 9.79; Al 1.01 -5.18 -9.79; Al 2.14 0.17 -10.92; Cu 6.05 0.16 9.47; Cu 6.05 0.16 -9.48; Cu 0.01 -1.37 11.32; Cu 0.01 -1.37 -11.33; Al -0.86 -3.68 10.91; Al -0.86 -3.68 -10.92; Al -3.85 0.16 10.91; Al -3.85 0.17 -10.92; Al -0.85 4.00 10.91; Al -0.85 4.01 -10.92; Al -0.89 1.03 11.71; Al -0.89 1.03 -11.72; Cu -2.99 2.47 11.32; Cu 3.02 2.47 11.32; Cu -2.99 2.47 -11.33; Cu 3.02 2.47 -11.33; Al 2.11 -2.81 11.71; Al 2.11 -2.81 -11.72; Al -3.89 -2.81 11.71; Al -3.89 -2.81 -11.72; Al 5.11 1.03 11.71; Al 5.11 1.03 -11.72; Cu -5.99 -1.37 11.32; Cu -5.99 -1.37 -11.33; Al 1.05 -0.46 13.27; Al -1.88 -1.32 13.27; Al 1.13 2.52 13.27; Cu 0.09 -2.91 13.27; Cu -2.91 0.93 13.27; Cu 3.09 0.93 13.27; Al -1.95 3.39 13.27; Al 4.13 -1.32 13.27; Cu 0.09 4.77 13.27; Al -4.95 -0.46 13.27; Al 4.05 3.39 13.27; Al 1.13 -5.17 13.27"}, "run_times": ["relaxations with the learned potential PET-MAD, which propose the guest's sites, 3 runs (96 to 168 atoms): 42 to 317 s each on 16 vCPUs (AMD EPYC).", "r²SCAN relaxation, 13 runs (96 to 168 atoms): 84 to 758 s each on 8 vCPUs (AMD EPYC).", "r²SCAN single point, with a search for lower electronic states, in the DFT code (96 atoms): 375 s on 8 vCPUs (AMD EPYC).", "r²SCAN single point, with a search for lower electronic states, in the DFT code, 7 runs (96 to 168 atoms): 22 to 49 s each on one H200.", "PBEsol stresses of the perfect crystal, for its lattice, in the DFT code (6 atoms): 51 s on 16 vCPUs (AMD EPYC).", "PBEsol single point, with a search for lower electronic states, in the DFT code, 2 runs (96 atoms): 158 to 248 s each on 8 vCPUs (AMD EPYC).", "RPBE stresses of the perfect crystal, for its lattice, in the DFT code (6 atoms): 49 s on 16 vCPUs (AMD EPYC).", "RPBE single point, with a search for lower electronic states, in the DFT code, 2 runs (96 atoms): 138 to 178 s each on 8 vCPUs (AMD EPYC).", "r²SCAN relaxation, in which at least one calculation stopped for want of memory, 2 runs: 575 to 1,095 s each on 8 vCPUs (AMD EPYC).", "r²SCAN relaxation, 6 runs (168 atoms): 14 to 24 s each on one H200.", "PBEsol single point, with a search for lower electronic states, in the DFT code, 5 runs (168 atoms): 16 to 34 s each on one H200.", "RPBE single point, with a search for lower electronic states, in the DFT code, 5 runs (168 atoms): 18 to 35 s each on one H200.", "r²SCAN single point, with a search for lower electronic states, in the DFT code (168 atoms): 39 s on one H100."]}